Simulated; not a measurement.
{"formula": "ScCoNiP2", "space_group": "I-4m2", "property": "altermagnetism and spin splitting", "method": {"name": "r²SCAN", "program": "dft", "known_error": "Its classing of a given order agreed with a second analysis for all 137 antiferromagnets in our tests, so it is as sure as the calculated order and structure."}, "notes": ["The remaining notes are on the crystal's structure and ground state.", "r²SCAN puts the magnetic metals Cr, Fe and Co too low in energy beside many of their compounds, so one that has been made can seem unstable, most of all where that element is among its competing phases.", "r²SCAN can give a metal moments that are too large, or that the real one lacks, and can choose the wrong order."], "values": {"is_altermagnet": false, "largest_spin_moment_within_a_sphere_μB": 0.95}, "structure": {"cell": {"a": 3.697, "c": 9.349}, "sites": [["Sc", "2a", 0, 0, 0], ["Co", "2c", 0, 0.5, 0.25], ["Ni", "2d", 0, 0.5, 0.75], ["P", "4e", 0, 0, 0.3819]], "relaxed_in": "r²SCAN", "starting_structure": "a calculated one from the Alexandria database"}, "ground_state": {"method": "r²SCAN", "program": "dft", "energy_above_hull_meV_per_atom": 35, "magnetic_order": "antiferromagnetic"}, "notes_on_the_results": {"notes": ["In the calculated order, spins are parallel out to 5.23 Å, and opposed in all of the Co–Co pairs at 5.36 Å and in none at 7.39 Å. The real crystal's pattern can be another.", "It isn't an altermagnet, since a translation takes one spin's atoms to the other's, which makes the two spins' bands the same at every k-point. None of the orders that were searched is one."]}}